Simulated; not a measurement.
{"formula": "LiHgPO4", "space_group": "P-42_1m", "property": "phonon spectrum", "method": {"name": "harmonic phonons by finite displacements in r²SCAN+rVV10", "program": "The DFT code for the forces and phonopy 4.13 for the interpolation, with our own scripts for the force constants and sums", "known_error": "In our tests of r²SCAN on insulators without moments, the highest optical frequency at Γ, without any longitudinal shift, was typically 1.3% from the measured one (91 crystals) and the entropy at 298 K 1.2% (62), with nine in ten within about 6 and 4%, but one soft polar mode was 30% too low."}, "notes": ["The force constants are from frozen waves at 6 distinct wavevectors, on a superlattice that is at least 9 Å across.", "The LO–TO splitting is from Born charges and ε∞ found by perturbation theory with r²SCAN.", "The optical frequencies at Γ are without the shift of the longitudinal modes.", "On a superlattice under 10 Å across the displacements may be off by 5% or more, since it has few of the long waves on which they rest.", "The sums over the modes are given whether or not the crystal survives to each temperature, and leave out anharmonicity and thermal expansion.", "An instability between the calculated wavevectors could be missed, as could a weak one to a uniform strain.", "The Debye temperature is that of a Debye spectrum with the same mean frequency, and can lie far from the usual one, which rests on the sound waves.", "The dispersion's lines are in the reciprocal axes of the conventional cell, and run from Γ up to the wave that doubles the primitive cell. A point with * is interpolated, which is least sure for the lowest branches, and can make a real mode imaginary. At ζ = 0 the longitudinal modes have their shift for that direction. On a superlattice under 10 Å across, a low mode with * can be off by half or more, as one was in our test of HfVGe.", "The values leave out spin–orbit coupling.", "The remaining notes are on the crystal's structure and ground state.", "The gap in r²SCAN+rVV10 is typically 20 to 30% too narrow, by our tests."], "values": {"has_imaginary_modes": false, "highest_frequency_cm-1": 1109, "optical_frequencies_at_gamma_cm-1": [54, 54, 74, 102, 102, 127, 148, 152, 152, 185, 197, 205, 205, 372, 395, 395, 410, 410, 417, 433, 439, 439, 451, 464, 510, 531, 531, 572, 572, 603, 612, 958, 961, 967, 967, 1009, 1038, 1038, 1068], "highest_longitudinal_frequency_at_gamma_cm-1": 1109, "frequencies_at_zone_boundary_cm-1": {"Z": [35, 35, 44, 44, 59, 73, 102, 102, 131, 147, 147, 164, 182, 200, 208, 208, 373, 395, 395, 410, 410, 431, 432, 439, 439, 451, 472, 532, 532, 556, 571, 571, 611, 618, 958, 962, 967, 967, 1038, 1038, 1067, 1072], "A": [51, 51, 61, 61, 66, 66, 98, 98, 145, 145, 173, 173, 190, 190, 211, 211, 318, 318, 398, 398, 423, 423, 434, 434, 471, 471, 474, 474, 537, 537, 576, 576, 608, 608, 958, 958, 980, 980, 1058, 1058, 1072, 1072], "M": [52, 52, 58, 58, 70, 70, 98, 98, 131, 131, 169, 169, 190, 190, 222, 222, 318, 318, 395, 395, 425, 425, 435, 435, 471, 471, 475, 475, 537, 537, 576, 576, 607, 607, 957, 957, 980, 980, 1058, 1058, 1073, 1073], "R": [53, 53, 62, 62, 105, 105, 138, 138, 140, 140, 149, 149, 178, 178, 212, 212, 346, 346, 362, 362, 394, 394, 438, 438, 461, 461, 480, 480, 533, 533, 582, 582, 625, 625, 962, 962, 983, 983, 1035, 1035, 1089, 1089], "X": [61, 61, 66, 66, 108, 108, 133, 133, 145, 145, 152, 152, 182, 182, 198, 198, 344, 344, 363, 363, 396, 396, 441, 441, 462, 462, 481, 481, 531, 531, 582, 582, 625, 625, 963, 963, 980, 980, 1043, 1043, 1085, 1085]}, "dispersion_cm-1": {"(ζ, 0, 0)": {"ζ = 0": [0, 0, 0, 54, 54, 74, 102, 124, 127, 148, 152, 152, 185, 197, 205, 210, 372, 395, 399, 409, 417, 420, 433, 439, 451, 454, 464, 510, 531, 541, 572, 587, 603, 612, 958, 961, 967, 1005, 1009, 1039, 1068, 1109], "ζ = 1/4*": [39, 49, 58, 65, 83, 94, 112, 114, 127, 147, 154, 162, 179, 197, 203, 204, 360, 374, 375, 393, 399, 408, 429, 442, 461, 463, 471, 484, 533, 540, 579, 579, 618, 621, 961, 962, 970, 999, 1024, 1054, 1056, 1105], "ζ = 1/2": [61, 61, 66, 66, 108, 108, 133, 133, 145, 145, 152, 152, 182, 182, 198, 198, 344, 344, 363, 363, 396, 396, 441, 441, 462, 462, 481, 481, 531, 531, 582, 582, 625, 625, 963, 963, 980, 980, 1043, 1043, 1085, 1085]}, "(ζ, ζ, 0)": {"ζ = 0": [0, 0, 0, 54, 54, 74, 102, 124, 127, 148, 152, 152, 185, 197, 205, 210, 372, 395, 399, 409, 417, 420, 433, 439, 451, 454, 464, 510, 531, 541, 572, 587, 603, 612, 958, 961, 967, 1005, 1009, 1039, 1068, 1109], "ζ = 1/4*": [42, 57, 57, 63, 72, 88, 127, 130, 138, 147, 152, 158, 190, 191, 204, 210, 329, 346, 367, 395, 406, 420, 438, 449, 460, 467, 467, 472, 535, 546, 574, 581, 615, 623, 955, 968, 974, 999, 1036, 1048, 1059, 1095], "ζ = 1/2": [52, 52, 58, 58, 70, 70, 98, 98, 131, 131, 169, 169, 190, 190, 222, 222, 318, 318, 395, 395, 425, 425, 435, 435, 471, 471, 475, 475, 537, 537, 576, 576, 607, 607, 957, 957, 980, 980, 1058, 1058, 1073, 1073]}, "(0, 0, ζ)": {"ζ = 0": [0, 0, 0, 54, 54, 74, 102, 102, 148, 152, 152, 160, 185, 197, 205, 205, 372, 395, 395, 409, 409, 433, 439, 439, 440, 451, 464, 531, 531, 559, 572, 572, 603, 624, 958, 962, 967, 967, 1039, 1039, 1068, 1072], "ζ = 1/4*": [21, 21, 38, 51, 51, 74, 102, 102, 145, 149, 149, 154, 191, 194, 206, 206, 372, 395, 395, 410, 410, 433, 435, 439, 439, 451, 468, 532, 532, 557, 571, 571, 606, 622, 958, 962, 967, 967, 1038, 1038, 1068, 1072], "ζ = 1/2": [35, 35, 44, 44, 59, 73, 102, 102, 131, 147, 147, 164, 182, 200, 208, 208, 373, 395, 395, 410, 410, 431, 432, 439, 439, 451, 472, 532, 532, 556, 571, 571, 611, 618, 958, 962, 967, 967, 1038, 1038, 1067, 1072]}}, "density_of_states": {"bin_width_cm-1": 100, "percent_of_modes": [13, 20, 5, 10, 18, 10, 5, 0, 0, 9, 9, 0]}, "mean_frequency_cm-1": 444, "mean_frequency_by_element_cm-1": {"Li": 426, "Hg": 92, "P": 626, "O": 491}, "debye_temperature_of_the_mean_frequency_K": 851, "widest_gap_cm-1": 326, "branch_groups": [{"branches": 16, "range_cm-1": [0, 222], "kinetic_energy_percent": {"O": 51, "Hg": 36, "P": 11}}, {"branches": 14, "range_cm-1": [318, 559], "kinetic_energy_percent": {"O": 53, "Li": 38}}, {"branches": 2, "range_cm-1": [571, 587], "kinetic_energy_percent": {"O": 72, "P": 21}}, {"branches": 2, "range_cm-1": [603, 629], "kinetic_energy_percent": {"O": 70, "P": 22}}, {"branches": 8, "range_cm-1": [955, 1109], "kinetic_energy_percent": {"O": 69, "P": 30}}], "zero_point_energy_meV_per_atom": 82.5, "vibrational_free_energy_meV_per_atom": {"50 K": 82, "100 K": 80, "200 K": 69, "298 K": 52, "600 K": -33, "1000 K": -199}, "vibrational_entropy_J_per_K_mol_atoms": {"50 K": 2.4, "100 K": 6.5, "200 K": 13.8, "298 K": 19.9, "600 K": 33.7, "1000 K": 45.4}, "isochoric_heat_capacity_J_per_K_mol_atoms": {"50 K": 4.1, "100 K": 7.9, "200 K": 13.5, "298 K": 17.1, "600 K": 22.0, "1000 K": 23.7}, "isochoric_specific_heat_at_298_K_J_per_g_K": 0.395, "mean_on_site_force_constant_N_per_m": {"Li": 78, "Hg": 184, "P": 968, "O": 326}, "rms_displacement_along_one_axis_at_298_K_Å": {"Li": 0.115, "Hg": 0.099, "P": 0.085, "O": 0.111}, "rms_displacement_along_one_axis_at_0_K_Å": {"Li": 0.081, "Hg": 0.035, "P": 0.042, "O": 0.062}, "rms_displacement_by_axis_at_298_K_Å": {"Li": {"c": 0.116, "perpendicular to c": 0.115}, "Hg": {"c": 0.106, "perpendicular to c": 0.095}, "P": {"c": 0.091, "perpendicular to c": 0.082}, "O": {"c": 0.11, "perpendicular to c": 0.112}}}, "structure": {"cell": {"a": 4.599, "c": 7.983}, "sites": [["Li", "2a", 0, 0, 0], ["Hg", "2c", 0, 0.5, 0.3357], ["P", "2c", 0, 0.5, 0.7618], ["O", "4e", 0.1837, 0.6837, 0.6379], ["O", "4e", 0.3068, 0.8068, 0.1276]], "relaxed_in": "r²SCAN+rVV10", "starting_structure": "a measured one from the Crystallography Open Database"}, "ground_state": {"method": "r²SCAN+rVV10", "program": "dft", "energy_above_hull_meV_per_atom": 0, "magnetic_order": "none"}, "notes_on_the_results": {"notes": ["The zone's boundary is listed only where a wave doubles the cell. The softest mode there has 74% of its kinetic energy on Hg and 16% on O, and moves the atoms mostly perpendicular to c."]}, "run_times": {"this_property": ["r²SCAN+rVV10 single point (14 atoms, 128 k-points): 15 s on 4 vCPUs (AMD EPYC).", "r²SCAN+rVV10 single point, 57 runs: from 8 s (14 atoms, 128 k-points) to 20 s (28 atoms, 64 k-points) on 16 vCPUs (AMD EPYC), summing to 12 min.", "r²SCAN DFPT permittivity and Born charges with their ground state (14 atoms, 75 k-points, further k-points of its own for the field's response): 14 s on 16 vCPUs (AMD EPYC).", "phonopy, phonon spectrum and thermal properties from given force constants (14 atoms): 3 s on 4 vCPUs (AMD EPYC).", "phonopy, phonon density of states from given force constants (14 atoms): 2 s on 4 vCPUs (AMD EPYC).", "phonopy, phonon dispersion from given force constants (14 atoms): 2 s on 4 vCPUs (AMD EPYC).", "Together these used 3.4 vCPU-hours."]}}